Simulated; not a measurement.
{"formula": "Bi3ScCr2O12", "space_group": "C2/c", "property": "electric field gradients and quadrupole couplings", "method": {"name": "r²SCAN", "program": "dft", "known_error": "In our tests on 74 crystals, 83 quadrupole couplings of various elements lay typically 10% from the measured ones, and within 25% four times in five, though small ones can be far off."}, "notes": ["The gradients are for atoms at rest. Vzz is the tensor's principal value of largest size. A coupling is the size of eQVzz/h, for the isotope's tabulated quadrupole moment Q (Stone, IAEA, INDC(NDS)-0833, 2021, and for Bi arXiv:2503.19488). A site's number counts its element's sites in the structure's order. The gradients are calculated with harder PAW data than usual, which can change the gradients at elements other than Bi by about a tenth.", "Spin–orbit coupling is left out, which can move the gradients at and beside Bi. In our tests it moved some heavy elements' by next to nothing, and Bi's in Bi₂Se₃ by over half."], "caution": "Some of these results are doubtful; see the notes after them.", "values": {"sites": {"Bi1": {"Vzz_1e21_V_per_m2": -56.5, "asymmetry": 0.62, "Vzz_axis": "along b", "isotope": "209Bi", "quadrupole_coupling_size_MHz": 576, "highest_NQR_line_MHz": 93.0}, "Bi2": {"Vzz_1e21_V_per_m2": -30.4, "asymmetry": 0.73, "Vzz_axis": "at 46° to its shortest bond (to O)", "isotope": "209Bi", "quadrupole_coupling_size_MHz": 310, "highest_NQR_line_MHz": 49.4}, "Sc": {"Vzz_1e21_V_per_m2": -4.38, "asymmetry": 0.18, "isotope": "45Sc", "quadrupole_coupling_size_MHz": 23.3, "highest_NQR_line_MHz": 4.98}, "Cr": {"Vzz_1e21_V_per_m2": 1.84, "asymmetry": 0.87, "isotope": "53Cr", "quadrupole_coupling_size_MHz": 6.67, "highest_NQR_line_MHz": 3.73}, "O1": {"Vzz_1e21_V_per_m2": -6.84, "asymmetry": 0.86, "isotope": "17O", "quadrupole_coupling_size_MHz": 4.24, "highest_NQR_line_MHz": 1.15}, "O2": {"Vzz_1e21_V_per_m2": -3.88, "asymmetry": 0.78, "isotope": "17O", "quadrupole_coupling_size_MHz": 2.4, "highest_NQR_line_MHz": 0.658}, "O3": {"Vzz_1e21_V_per_m2": 2.62, "asymmetry": 0.91, "isotope": "17O", "quadrupole_coupling_size_MHz": 1.62, "highest_NQR_line_MHz": 0.435}, "O4": {"Vzz_1e21_V_per_m2": 4.72, "asymmetry": 0.75, "isotope": "17O", "quadrupole_coupling_size_MHz": 2.92, "highest_NQR_line_MHz": 0.806}, "O5": {"Vzz_1e21_V_per_m2": -4.4, "asymmetry": 0.71, "isotope": "17O", "quadrupole_coupling_size_MHz": 2.73, "highest_NQR_line_MHz": 0.756}, "O6": {"Vzz_1e21_V_per_m2": 4.27, "asymmetry": 0.99, "isotope": "17O", "quadrupole_coupling_size_MHz": 2.64, "highest_NQR_line_MHz": 0.7}}}, "structure": {"cell": {"a": 16.437, "b": 11.748, "c": 5.263, "beta": 102.79}, "sites": [["Bi", "4e", 0, 0.1692, 0.25], ["Bi", "8f", 0.1596, 0.3827, 0.4313], ["Sc", "4e", 0, 0.5855, 0.25], ["Cr", "8f", 0.1688, 0.1304, 0.9409], ["O", "8f", 0.0473, 0.3002, 0.5215], ["O", "8f", 0.0854, 0.4756, 0.0881], ["O", "8f", 0.0962, 0.0475, 0.7942], ["O", "8f", 0.1245, 0.2178, 0.1318], ["O", "8f", 0.2056, 0.2022, 0.7254], ["O", "8f", 0.2527, 0.4416, 0.8796]], "relaxed_in": "r²SCAN", "starting_structure": "a guess, made by putting other elements into another crystal's structure, and relaxing or resizing it with learned potentials"}, "ground_state": {"method": "r²SCAN", "program": "dft", "energy_above_hull_meV_per_atom": 0, "magnetic_order": "none"}, "notes_on_the_results": {"notes": ["By Löwdin's projections, Bi1's p orbital along the axis of Vzz holds 0.64 electrons, and the two across it 0.46 each on average; Bi2's p orbital along the axis of Vzz holds 0.56 electrons, and the two across it 0.49 each on average. These counts move charge from anions to cations, so they compare only between sites with like neighbours, and to about 0.03 electron. In our tests an imbalance of under 0.2 electron followed the gradient poorly.", "Where the asymmetry is near 1, Vzz's sign and axis say little.", "The remaining notes are on the crystal's structure and ground state.", "Without spin–orbit coupling, a wide gap in r²SCAN of an oxide of Bi is typically within about 10% of the measured edge of absorption."]}, "run_times": {"this_property": ["r²SCAN single point with electric field gradients (36 atoms, 105 k-points, 800 eV cutoff): 64 s on 16 vCPUs (AMD EPYC).", "r²SCAN single point (36 atoms, 105 k-points): 34 s on 16 vCPUs (AMD EPYC).", "Together these used 26 vCPU-minutes."]}}